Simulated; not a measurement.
{"formula": "SrPdAuGa2", "space_group": "P4/nmm", "property": "relaxed structure and formation energy", "method": {"name": "r²SCAN", "program": "dft", "known_error": "On alloys and other crystals with few anions or none in our tests, it missed measured formation enthalpies by 0.05 eV per atom and volumes by 1.5% on average. Its competing phases and elements may have used any of our builds. Put on one zero, their energies agreed within 0.13 meV per atom in nine of ten, but about one magnetic run in fifty ended in another state."}, "notes": ["A learned potential took the relaxation's first steps, and DFT finished it. No distortion of lower symmetry was looked for, except any that an order of spins or orbitals brings, so the crystal may be unstable against one.", "The values with spin–orbit coupling rest on a further run, with no atom moved. All the others leave it out.", "The hull is built from a list of measured and predicted phases of these elements, in the same method. Most of those were relaxed by a learned potential and then loosely by DFT, which in a few left the potential's cell as it was.", "In our tests the cohesive energies of 22 transition metals missed by 0.4 eV per atom on average, and a compound carries its elements' errors in proportion.", "The states at the Fermi level are averaged over about 0.1 eV.", "A label such as Ga1 counts that element's sites, in the structure's order.", "The formation energy is relative to fcc Sr (ferromagnetic in r²SCAN, unlike the real metal; the moments lower that metal by about 8 meV per Sr atom), fcc Pd (ferromagnetic in r²SCAN, unlike the real metal; the moments lower that metal by about 10 meV per Pd atom), fcc Au and α-Ga."], "values": {"formation_energy_eV_per_atom": -0.681, "energy_above_hull_meV_per_atom": 31, "cohesive_energy_eV_per_atom": 3.68, "band_gap_eV": 0.0, "states_at_fermi_level_per_eV_per_atom": 0.47, "unenhanced_sommerfeld_coefficient_mJ_per_K2_per_mol_of_atoms": 1.1, "density_g_per_cm3": 8.51, "volume_Å3_per_atom": 20.7, "magnetic_order": "none", "formation_energy_with_spin_orbit_eV_per_atom": -0.685, "band_gap_with_spin_orbit_eV": 0.0, "states_at_fermi_level_with_spin_orbit_per_eV_per_atom": 0.47, "dimensions_of_bonding": 3, "is_polar": false, "nearest_neighbours_Å": {"Pd–Ga": 2.5, "Au–Ga": 2.64, "Sr–Ga": 3.4}, "neighbours": {"Sr": "8 Ga at 3.40 Å, 4 Au at 3.40 Å and 4 Pd at 3.45 Å", "Pd": "5 Ga (1 at 2.50 and 4 at 2.56 Å) and 4 Sr at 3.45 Å", "Au": "4 Ga at 2.64 Å, 4 Au at 3.19 Å and 4 Sr at 3.40 Å [distorted cuboctahedron]", "Ga1": "4 Pd at 2.56 Å, 4 Ga at 3.19 Å and 4 Sr at 3.40 Å", "Ga2": "1 Pd at 2.50 Å, 4 Au at 2.64 Å and 4 Sr at 3.40 Å"}, "lowest_mixture_of_other_formulas": [{"formula": "SrPd3Ga2", "space_group": "P6/mmm", "share_of_atoms": 0.4, "formation_energy_eV_per_atom": -0.812, "structure_is_from": "OQMD"}, {"formula": "SrAu2Ga2", "space_group": "P4/nmm", "share_of_atoms": 0.333, "formation_energy_eV_per_atom": -0.64, "structure_is_from": "the Materials Project"}, {"formula": "SrAuGa3", "space_group": "Cmcm", "share_of_atoms": 0.167, "formation_energy_eV_per_atom": -0.593, "structure_is_by_analogy": true}, {"formula": "SrAuGa", "space_group": "Imm2", "share_of_atoms": 0.1, "formation_energy_eV_per_atom": -0.726, "structure_is_from": "OQMD"}], "energy_above_that_mixture_meV_per_atom": 28}, "structure": {"origin_choice": 2, "cell": {"a": 4.509, "c": 10.183}, "sites": [["Sr", "2c", 0.25, 0.25, 0.2506], ["Pd", "2c", 0.25, 0.25, 0.6195], ["Au", "2a", 0.75, 0.25, 0], ["Ga", "2b", 0.75, 0.25, 0.5], ["Ga", "2c", 0.25, 0.25, 0.8653]], "relaxed_in": "r²SCAN", "before_relaxation": {"source": "a calculated one from the Open Quantum Materials Database", "space_group": "P4/nmm", "origin_choice": 2, "cell": {"a": 4.531, "c": 10.33}, "sites": [["Sr", "2c", 0.25, 0.25, 0.2513], ["Pd", "2c", 0.25, 0.25, 0.6213], ["Au", "2a", 0.75, 0.25, 0], ["Ga", "2b", 0.75, 0.25, 0.5], ["Ga", "2c", 0.25, 0.25, 0.8657]]}}, "notes_on_the_results": {"notes": ["The crystal lies 31 meV per atom above another structure of this formula, one from OQMD in space group P4/nmm too but with its atoms arranged differently. That structure has a formation energy of −0.713 eV per atom and 20.7 Å³ per atom, and is listed with 10 atoms in its primitive cell. On its own mesh of k-points, that structure's gap is zero in r²SCAN.", "No lower state came from starting with parallel spins."]}, "run_times": {"relaxation_and_ground_state": ["The learned potential PET-MAD, first guess at the structure, which DFT may not use (10 atoms): 15 s on 4 vCPUs (AMD EPYC).", "r²SCAN single point, 5 runs (10 atoms): from 13 s (75 k-points, spin-polarised) to 29 s (432 k-points) on 4 vCPUs (Intel Xeon), summing to 1.8 min.", "r²SCAN relaxation (10 atoms, 192 k-points, 5 steps): 11 s on 16 vCPUs (Intel Xeon).", "r²SCAN single point with band energies (10 atoms, 216 k-points, bands at 121 k-points): 7 s on 16 vCPUs (AMD EPYC).", "r²SCAN single point with density of states (10 atoms, 147 k-points, 1,176-point k-mesh for the density of states): 10 s on 16 vCPUs (Intel Xeon).", "r²SCAN+SOC single point with density of states (10 atoms, 147 k-points, 1,176-point k-mesh for the density of states): 71 s on 16 vCPUs (Intel Xeon).", "Together these used 34 vCPU-minutes."]}}